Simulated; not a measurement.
{"formula": "CaTi3O7", "space_group": "Pnma", "property": "electronic permittivity and Born charges", "method": {"name": "HSE06 perturbation theory, with the ions held, on the structure from r²SCAN", "program": "dft", "known_error": "In our tests of HSE06 on 19 crystals without moments, the electronic permittivity was typically 2% from the measured one, and at worst 35% too low."}, "notes": ["The indices and the reflectance, at normal incidence, hold well below the gap and above the vibrations, and the polarisability is by Clausius and Mossotti's relation. A single permittivity is a mean over directions, and the single index and the reflectance follow from the mean electronic permittivity. The principal indices are listed lowest first, and the birefringence is their spread.", "Tensors have x along a and y in the plane of a and b, and a Born tensor is that of the atom at its site's listed position, with a row for each direction of the field. An element's sites are numbered in the structure's order.", "The structure's stability wasn't tested in HSE06.", "The remaining notes are on the crystal's structure and ground state.", "In a wide-gap oxide of Ti, V, Nb, Ta, Mo or W, the gap in r²SCAN is typically 0 to 15% below the measured edge of absorption, by our tests."], "structure": {"cell": {"a": 10.282, "b": 10.553, "c": 5.375}, "sites": [["Ca", "4c", 0.0783, 0.25, 0.1924], ["Ti", "4c", 0.2939, 0.25, 0.7075], ["Ti", "8d", 0.1859, 0.5211, 0.7163], ["O", "4c", 0.4564, 0.25, 0.6892], ["O", "8d", 0.0314, 0.5667, 0.7351], ["O", "8d", 0.227, 0.1209, 0.4741], ["O", "8d", 0.2326, 0.1206, 0.9516]], "relaxed_in": "r²SCAN", "starting_structure": "a calculated one from the Materials Project"}, "values": {"electronic_permittivity": 3.5, "refractive_index": 1.87, "principal_refractive_indices": [1.866, 1.871, 1.876], "birefringence": 0.01, "reflectance_below_the_gap": 0.092, "electronic_polarisability_Å3_per_formula_unit": 15.8, "electronic_permittivity_tensor": [[3.48, 0, 0], [0, 3.52, 0], [0, 0, 3.5]], "born_charges_e": [{"site": "Ca", "mean": 2.64, "tensor": [[2.94, 0, 0.13], [0, 2.74, 0], [0.07, 0, 2.24]]}, {"site": "Ti1", "mean": 4.0, "tensor": [[3.21, 0, -0.06], [0, 5.02, 0], [-0.17, 0, 3.77]]}, {"site": "Ti2", "mean": 3.82, "tensor": [[3.64, -0.1, -0.05], [-0.34, 3.49, 0.07], [-0.07, 0.06, 4.34]]}, {"site": "O1", "mean": -1.6, "tensor": [[-2.72, 0, 0.27], [0, -0.94, 0], [0.3, 0, -1.15]]}, {"site": "O2", "mean": -1.68, "tensor": [[-2.78, 0.58, 0.1], [0.82, -1.34, -0.12], [0.14, -0.14, -0.93]]}, {"site": "O3", "mean": -2.33, "tensor": [[-1.3, -0.1, 0.2], [-0.19, -2.8, -0.42], [0.35, -0.5, -2.88]]}, {"site": "O4", "mean": -2.34, "tensor": [[-1.28, 0, -0.23], [-0.14, -2.76, 0.37], [-0.36, 0.59, -2.97]]}]}, "ground_state": {"method": "r²SCAN", "program": "dft", "energy_above_hull_meV_per_atom": 92, "magnetic_order": "none"}, "run_times": {"this_property": ["HSE06 single point (44 atoms, 4 k-points): 13 s on 16 vCPUs (AMD EPYC).", "HSE06 DFPT permittivity and Born charges with their ground state (44 atoms, 4 k-points, further k-points of its own for the field's response): 1.8 min on 16 vCPUs (AMD EPYC).", "Together these used 32 vCPU-minutes."]}}